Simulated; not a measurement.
{"formula": "SrPtAuGa2", "space_group": "P4/nmm", "property": "relaxed structure and formation energy", "method": {"name": "r²SCAN", "program": "dft", "known_error": "On alloys and other crystals with few anions or none in our tests, it missed measured formation enthalpies by 0.05 eV per atom and volumes by 1.5% on average. Its competing phases and elements may have used any of our builds. Put on one zero, their energies agreed within 0.13 meV per atom in nine of ten, but about one magnetic run in fifty ended in another state."}, "notes": ["A learned potential took the relaxation's first steps, and DFT finished it. No distortion of lower symmetry was looked for, except any that an order of spins or orbitals brings, so the crystal may be unstable against one.", "The values with spin–orbit coupling rest on a further run, with no atom moved. All the others leave it out.", "The hull is built from a list of measured and predicted phases of these elements, in the same method. Most of those were relaxed by a learned potential and then loosely by DFT, which in a few left the potential's cell as it was.", "In our tests the cohesive energies of 22 transition metals missed by 0.4 eV per atom on average, and a compound carries its elements' errors in proportion.", "The states at the Fermi level are averaged over about 0.1 eV.", "A label such as Ga1 counts that element's sites, in the structure's order.", "The formation energy is relative to fcc Sr (ferromagnetic in r²SCAN, unlike the real metal; the moments lower that metal by about 8 meV per Sr atom), fcc Pt, fcc Au and α-Ga.", "Our list of phases has no other structure of this formula, so none was compared."], "structure": {"origin_choice": 2, "cell": {"a": 4.503, "c": 10.157}, "sites": [["Sr", "2c", 0.25, 0.25, 0.2524], ["Pt", "2c", 0.25, 0.25, 0.6208], ["Au", "2a", 0.75, 0.25, 0], ["Ga", "2b", 0.75, 0.25, 0.5], ["Ga", "2c", 0.25, 0.25, 0.8654]], "relaxed_in": "r²SCAN", "before_relaxation": {"source": "a calculated one from the Open Quantum Materials Database", "space_group": "P4/nmm", "origin_choice": 2, "cell": {"a": 4.539, "c": 10.267}, "sites": [["Sr", "2c", 0.25, 0.25, 0.2521], ["Pt", "2c", 0.25, 0.25, 0.6213], ["Au", "2a", 0.75, 0.25, 0], ["Ga", "2b", 0.75, 0.25, 0.5], ["Ga", "2c", 0.25, 0.25, 0.8657]]}}, "values": {"formation_energy_eV_per_atom": -0.802, "energy_above_hull_meV_per_atom": 0, "cohesive_energy_eV_per_atom": 4.12, "band_gap_eV": 0.0, "states_at_fermi_level_per_eV_per_atom": 0.44, "unenhanced_sommerfeld_coefficient_mJ_per_K2_per_mol_of_atoms": 1.05, "density_g_per_cm3": 9.98, "volume_Å3_per_atom": 20.6, "magnetic_order": "none", "formation_energy_with_spin_orbit_eV_per_atom": -0.796, "band_gap_with_spin_orbit_eV": 0.0, "states_at_fermi_level_with_spin_orbit_per_eV_per_atom": 0.45, "dimensions_of_bonding": 3, "is_polar": false, "nearest_neighbours_Å": {"Pt–Ga": 2.48, "Au–Ga": 2.63, "Sr–Ga": 3.38}, "neighbours": {"Sr": "8 Ga (4 at 3.38 and 4 at 3.40 Å), 4 Au at 3.41 Å and 4 Pt at 3.43 Å", "Pt": "5 Ga (1 at 2.48 and 4 at 2.56 Å) and 4 Sr at 3.43 Å", "Au": "4 Ga at 2.63 Å, 4 Au at 3.18 Å and 4 Sr at 3.41 Å [distorted cuboctahedron]", "Ga1": "4 Pt at 2.56 Å, 4 Ga at 3.18 Å and 4 Sr at 3.38 Å", "Ga2": "1 Pt at 2.48 Å, 4 Au at 2.63 Å and 4 Sr at 3.40 Å"}, "lowest_mixture_of_other_formulas": [{"formula": "SrAu2Ga2", "space_group": "P4/nmm", "share_of_atoms": 0.5, "formation_energy_eV_per_atom": -0.64, "structure_is_from": "the Materials Project"}, {"formula": "SrPt2Ga2", "space_group": "P4/nmm", "share_of_atoms": 0.5, "formation_energy_eV_per_atom": -0.935, "structure_is_from": "Alexandria"}], "energy_above_that_mixture_meV_per_atom": -14}, "notes_on_the_results": {"notes": ["The relaxed crystal is itself among the listed phases, one from OQMD.", "No lower state came from starting with parallel spins."]}, "run_times": {"relaxation_and_ground_state": ["The learned potential PET-MAD, first guess at the structure, which DFT may not use (10 atoms): 11 s on 4 vCPUs (Intel Xeon).", "r²SCAN single point, 5 runs (10 atoms): from 13 s (75 k-points, spin-polarised) to 21 s (192 k-points, spin-polarised, light settings) on 4 vCPUs (AMD EPYC), summing to 84 s.", "r²SCAN relaxation (10 atoms, 192 k-points, 5 steps): 9 s on 16 vCPUs (AMD EPYC).", "r²SCAN single point with band energies (10 atoms, 216 k-points, bands at 121 k-points): 15 s on 16 vCPUs (AMD EPYC).", "r²SCAN single point with density of states (10 atoms, 147 k-points, 1,176-point k-mesh for the density of states): 10 s on 16 vCPUs (AMD EPYC).", "r²SCAN+SOC single point with density of states (10 atoms, 147 k-points, 1,176-point k-mesh for the density of states): 34 s on 16 vCPUs (AMD EPYC).", "Together these used 24 vCPU-minutes."]}}